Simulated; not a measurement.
{"formula": "Rb2ZnSnSe4", "space_group": "I-42m", "property": "spin–orbit splittings at the band edges", "method": {"name": "r²SCAN with spin–orbit coupling", "program": "dft", "known_error": "In our tests on 11 semiconductors with no atom heavier than tellurium, r²SCAN's split-off energies were typically 5% under the measured ones (in Carrier and Wei, arXiv:cond-mat/0403409), while its gaps are usually too narrow, and its spin splittings have had only one test against measurement (Sakano et al., arXiv:1205.3005)."}, "notes": ["The bands, and so the gap, were made self-consistent with spin–orbit coupling, with no atom moved.", "Coordinates of k are in the reciprocal axes of the conventional cell.", "The remaining notes are on the crystal's structure and ground state.", "The gap in r²SCAN+rVV10 is typically 20 to 30% too narrow, by our tests.", "With spin–orbit coupling a gap in r²SCAN+rVV10 is usually too narrow, so it needn't be nearer the real one than the gap without."], "caution": "Some of these results are doubtful; see the notes after them.", "values": {"r²SCAN_gap_without_the_coupling_eV": 2.19, "r²SCAN_gap_with_the_coupling_eV": 2.06, "valence_top_at": "Γ", "conduction_bottom_at": "near k = (0, 0, 0.57)", "valence_spin_splitting_meV": 0, "valence_spin_splitting_coefficient_α_eV_Å": "under 0.05", "conduction_spin_splitting_meV": 0}, "structure": {"cell": {"a": 8.242, "c": 6.748}, "sites": [["Rb", "4c", 0, 0.5, 0], ["Zn", "2a", 0, 0, 0], ["Sn", "2b", 0, 0, 0.5], ["Se", "8i", 0.1621, 0.1621, 0.2464]], "relaxed_in": "r²SCAN+rVV10", "starting_structure": "a calculated one, made by putting other elements into a structure from the Materials Project or the Crystallography Open Database and relaxing it with the learned potential PET-OMat"}, "ground_state": {"method": "r²SCAN+rVV10", "program": "dft", "energy_above_hull_meV_per_atom": 0, "magnetic_order": "none"}, "notes_on_the_results": {"notes": ["Without the coupling, the valence edge at Γ has three levels within 471 meV. With it, the second pair of levels there lies 183 meV lower than the first, and the third 678 meV lower. The closest fit to one threefold level has a split-off energy of 384 meV. That doesn't count as a value, since levels so far apart may be unrelated, and fit by chance.", "Without the coupling, the conduction edge isn't a threefold level that lies clear of the other bands, so it gets no split-off energy.", "Spins at the valence edge: the band's two branches lie within 1 meV of each other. Near Γ they have no splitting that is linear in k, or one with a coefficient under 0.05 eV Å. The fit gives about 0.022, which is too small to be resolved here.", "Spins at the conduction edge: the band's two branches lie within 1 meV of each other. The edge is a valley away from the k-points at which time reversal makes them meet, so it has no linear coefficient."]}, "run_times": {"this_property": ["r²SCAN single point, 2 runs (8 atoms): 13 s (45 k-points) and 31 s (192 k-points) on 4 vCPUs (Intel Xeon).", "r²SCAN single point with band energies, 3 runs (8 atoms, 45 k-points): from 13 s (bands at 10 k-points) to 21 s (bands at 34 k-points) on 4 vCPUs (Intel Xeon), summing to 53 s.", "r²SCAN+SOC single point with band energies (8 atoms, 45 k-points, with a search for the band edges over many further k-points): 36 s on 16 vCPUs (Intel Xeon).", "Together these used 16 vCPU-minutes."]}}